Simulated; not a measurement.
{"fragment": "SiH2Br2", "formula": "SiH2Br2", "face": "Mo₅Si₃(110)", "about": "Part of a network of reactions for the thermal atomic layer deposition of Mo5Si3 on itself. The slab was cut from the crystal at rev-vdW-DF2's lattice (a = 9.661, c = 4.905 Å), and is 6.8 Å thick, with its lowest 39% of atoms held and Si outermost. In rev-vdW-DF2 it had the lowest surface energy of 18 endings of 3 low-index faces that aren't polar, each in its smallest cell, at chemical potentials midway between those of the film's equilibria with its two neighbouring solids. In rev-vdW-DF2's tests of this slab with Cl, CO and an adatom, a finer k-mesh than the energies' moved an energy of adsorption by up to 0.01 eV (0.7%), a wider cell (where the site was the same) by 0.010 eV (0.5%), and more held layers by 0.11 eV (5.8%), where the percentages are of those energies' mean size.", "method": "Plane-wave PAW DFT. rev-vdW-DF2 made the structures and vibrations, from starts that learned potentials proposed, and r²SCAN+rVV10, optB88-vdW and RPBE are single points on those structures. optB88-vdW is close kin to rev-vdW-DF2, so their agreement shows little, and RPBE has no dispersion, so it binds large fragments too weakly. A star marks what is adsorbed. Each fragment is alone in its cell on a clean face, where a film that grows is crowded and rough. Energies are electronic, with no zero-point energy unless they say so. The slab is Mo30Si24, with its lowest 21 atoms held, in a cell of 1.01 nm² by 22.5 Å, with a dipole correction. Its k-mesh is 2×2 shifted for structures and 3×3 for energies, which are extrapolated from a Gaussian smearing of 0.2 eV. Each energy had a search for lower electronic states. rev-vdW-DF2's also tested for a magnet, and the other methods have spin only where it found one. Free molecules and solids were relaxed in rev-vdW-DF2 too, in cells and meshes of their own, and each method has one cutoff for them and the slab. Atoms count as bonded within 1.22 times the sum of their covalent radii plus 0.1 Å, and hollows of different stacking aren't told apart. Wavenumbers are with the slab held still, so by the reduced mass the stretch of a bond to one of its atoms is too low, by up to about half where that atom is much the lighter.", "search": "The learned potential PET-MAD relaxed 112 starts, which were made by bringing the free molecule down onto the face, and as that could put its centre on the slab, 48 more that were docked. It then tried 64 changes to the lowest. Another learned potential relaxed 144 more starts. DFT relaxed 2 of the proposed structures.", "known_errors": ["Against 9 binding energies of H, O and small molecules on Ru, Rh and Ir, derived from measurements, the mean absolute error was 0.33 eV (29% of the mean size) in rev-vdW-DF2, 0.49 (43%) in r²SCAN+rVV10, 0.33 (29%) in optB88-vdW and 0.29 (25%) in RPBE. In rev-vdW-DF2, all of them were too strong. RPBE's error is mostly that of NH₃ and two alkanes, which it binds too weakly or not at all. In rev-vdW-DF2, 7 differences between them of over 0.2 eV (0.61 on average) were 25% off, and 100% had the right sign. So rev-vdW-DF2 missed our pass mark (0.2 eV and 25%, with differences under 50% off and 85% right in sign). Trends between faces are barely tested. No measured case had a halogen, a precursor or a large ligand, or was on Mo or a compound.", "A random 75 early fragments were searched again, about three times as hard and from another seed. In rev-vdW-DF2 that found a state over 0.1 eV lower (3% of a mean formation energy) in 6 of them, by at most 0.8 eV. The larger ones among them had had about 50 to 65 starts on PET-MAD, where later ones have 112."], "first_starts_that_became_something_else_on_PET-MAD": {"SiHBr2* + H*": 15}, "adsorption_energy_eV": {"reaction": "SiH2Br2(g) → SiH2Br2*", "rev-vdW-DF2": -1.48, "r²SCAN+rVV10": -1.59, "optB88-vdW": -1.38, "RPBE": -0.48, "range": "1.11 eV, 90% of their mean size (0.21 eV without RPBE)", "signs": "agree"}, "formation_energy_eV": {"reaction": "2 HBr(g) + SiH4(g) → SiH2Br2* + 2 H2(g)", "rev-vdW-DF2": -3.0, "r²SCAN+rVV10": -3.19, "optB88-vdW": -2.95, "RPBE": -1.86, "range": "1.33 eV, 48% of their mean size (0.24 eV without RPBE)", "signs": "agree"}, "desorption": {"about": "Whole, by detailed balance with an ideal gas, assuming that every collision sticks with no barrier, on 15 sites a nm². It may react sooner. The adsorbate's atoms vibrate harmonically on a rigid slab, with imaginary modes and those under 50 cm⁻¹ raised to that, which understates the entropy of what is loosely bound.", "°C": [200, 300, 400], "rev-vdW-DF2_zero_point_change_on_adsorbing_eV": -0.04, "free_energy_of_adsorption_at_10_Pa_eV": {"rev-vdW-DF2": [-0.23, 0.03, 0.29], "r²SCAN+rVV10": [-0.34, -0.08, 0.17], "optB88-vdW": [-0.13, 0.13, 0.39], "RPBE": [0.77, 1.03, 1.29]}, "log10_rate_constant_per_s": {"rev-vdW-DF2": [1.4, 4.0, 5.9], "r²SCAN+rVV10": [0.1, 3.0, 5.0], "optB88-vdW": [2.4, 4.9, 6.6], "RPBE": [12.0, 12.8, 13.3], "range": [11.9, 9.8, 8.3], "range_without_RPBE": [2.3, 1.9, 1.6]}}, "in_rev-vdW-DF2": {"bonded": "Si to 2 Mo; H to 1 Mo (×2)", "bonds_to_the_slab_Å": {"Si2–Mo(s)": [2.52, 2.52], "H3–Mo(s)": [1.79], "H4–Mo(s)": [1.79]}, "own_bonds_Å": {"Br1–Si2": 2.26, "Si2–H3": 1.72, "Si2–H4": 1.71, "Si2–Br5": 2.26}, "bader_charge_e": -0.47, "bader_charges_e": {"Br1": -0.64, "Si2": 1.71, "H3": -0.44, "H4": -0.45, "Br5": -0.64}, "work_function_eV": {"clean": 4.92, "with_it": 5.09}, "d_band_centre_of_the_bonded_atoms_when_clean_eV": -0.32, "largest_move_of_a_slab_atom_Å": 0.22, "wavenumbers_cm-1": "18 27 44 83 88 160 162 393 397 460 476 955 1019 1587 1598", "poses_and_their_eV_above_it_on_the_structures_mesh": [["Si to 2 Mo; H to 1 Mo (×2)", 0.0], ["Si to 1 Mo and 1 Si; H to 1 Mo; Br to 1 Mo", 0.47]], "structure_Å": "Br1 0.00 0.00 2.66; Si2 -1.07 1.42 1.27; H3 -2.55 0.63 0.89; H4 0.40 2.23 0.90; Br5 -2.14 2.84 2.66; Mo(s) -0.07 2.44 -0.81; Mo(s) -2.05 0.41 -0.81"}, "run_times": ["a search for a fragment's poses with the learned potential PET-MAD (59 atoms): 678 s on 16 vCPUs (Intel Xeon).", "relaxations with a learned potential, and not DFT (59 atoms): 12 s on one shared H100.", "rev-vdW-DF2 relaxation of a slab, 3 runs (54 to 59 atoms): 20 to 107 s each on 16 vCPUs (AMD EPYC, Intel Xeon).", "rev-vdW-DF2 single point on a slab, with a search for lower electronic states, 3 runs (54 to 59 atoms): 14 to 188 s each on 16 vCPUs (AMD EPYC, Intel Xeon).", "r²SCAN+rVV10 single point on a slab, with a search for lower electronic states, 2 runs (54 to 59 atoms): 105 s each on 16 vCPUs (Intel Xeon).", "optB88-vdW single point on a slab, with a search for lower electronic states, 2 runs (54 to 59 atoms): 19 to 35 s each on 16 vCPUs (AMD EPYC, Intel Xeon).", "RPBE single point on a slab, with a search for lower electronic states, 2 runs (54 to 59 atoms): 16 to 39 s each on 16 vCPUs (AMD EPYC).", "rev-vdW-DF2 force constants of an adsorbate by finite differences in the DFT code (59 atoms): 416 s on 16 vCPUs (Intel Xeon)."]}